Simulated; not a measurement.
{"formula": "AuInP2", "space_group": "C2/m", "property": "Mössbauer parameters", "of": {"nucleus": "197Au"}, "method": {"name": "r²SCAN", "program": "dft", "known_error": "Those of linear gold(I) were 11 to 38% too small, and those of square-planar gold(III) up to 1.9 mm/s off, most of all where the measured one is near zero."}, "notes": ["Spin–orbit coupling is left out, which can move the gradients at and beside Au and In. In our tests it moved some heavy elements' by next to nothing, and Bi's in Bi₂Se₃ by over half.", "The line was fitted to shifts from −1.47 to +2.45 mm/s, so one outside that range may be further off."], "values": {"sites": {"Au": {"isomer_shift_mm_per_s": null, "quadrupole_splitting_mm_per_s": -3.95, "Vzz_1e21_V_per_m2": -36.9, "asymmetry": 0.23, "Vzz_axis": "towards a neighbouring P"}}}, "structure": {"cell": {"a": 11.073, "b": 3.288, "c": 4.842, "beta": 111}, "sites": [["Au", "2a", 0, 0, 0], ["In", "2d", 0, 0.5, 0.5], ["P", "4i", 0.2332, 0, 0.1359]], "relaxed_in": "r²SCAN", "starting_structure": "a calculated one from the Alexandria database"}, "ground_state": {"method": "r²SCAN", "program": "dft", "energy_above_hull_meV_per_atom": 84, "magnetic_order": "none"}, "notes_on_the_results": {"notes": ["The parameters are for atoms at rest. Velocities are for the γ ray of 77.3 keV. The splitting has the sign of eQVzz, for the ground level's tabulated quadrupole moment Q of +547 mb (Stone, IAEA, INDC(NDS)-0833, 2021).", "At Au the isomer shift comes out as +3.65 mm/s.", "By Löwdin's projections in the DFT code, Au's d orbitals hold 9.56 electrons, and dxy + dx²−y² − (dxz + dyz)/2 − dz² is +0.15, with z along the axis of Vzz. These counts move charge from anions to cations, so they compare only between sites with like neighbours, and to about 0.03 electron. A positive imbalance makes Vzz more positive, but uneven p orbitals, which aren't counted, often outweigh it.", "The isomer shift is against a source in Pt, from the density at the nucleus by a straight line that is fitted to the measured shifts of 12 sites. It misses those by nearly a fifth of their range, so the shift isn't given as a value."]}, "run_times": {"this_property": ["r²SCAN single point with electric field gradients (4 atoms, 13,915 k-points): 71 s on 16 vCPUs (Intel Xeon).", "r²SCAN single point with electric field gradients on a coarser k-mesh as a check (4 atoms, 5,184 k-points): 76 s on 4 vCPUs (Intel Xeon).", "r²SCAN single point (4 atoms, 2,880 k-points): 14 s on 16 vCPUs (AMD EPYC).", "Together these used 28 vCPU-minutes."]}}